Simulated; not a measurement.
{"formula": "CoIr", "space_group": "R-3m", "property": "electric field gradients and quadrupole couplings", "method": {"name": "r²SCAN", "program": "dft", "known_error": "These runs use the DFT code's usual PAW data, as the ground state did."}, "notes": ["The gradients are for atoms at rest. Vzz is the tensor's principal value of largest size. A coupling is the size of eQVzz/h, for the isotope's tabulated quadrupole moment Q (Stone, IAEA, INDC(NDS)-0833, 2021).", "Spin–orbit coupling is left out, which can move the gradients at and beside Ir. In our tests it moved some heavy elements' by next to nothing, and Bi's in Bi₂Se₃ by over half.", "The remaining notes are on the crystal's structure and ground state.", "r²SCAN puts the magnetic metals Cr, Fe and Co too low in energy beside many of their compounds, so one that has been made can seem unstable, most of all where that element is among its competing phases.", "r²SCAN can give a metal moments that are too large, or that the real one lacks, and can choose the wrong order."], "caution": "Some of these results are doubtful; see the notes after them.", "structure": {"cell": {"a": 2.652, "c": 12.611}, "sites": [["Co", "3a", 0, 0, 0], ["Ir", "3b", 0, 0, 0.5]], "relaxed_in": "r²SCAN", "starting_structure": "a calculated one from the Open Quantum Materials Database"}, "values": {"sites": {"Co": {"Vzz_1e21_V_per_m2": -1.03, "asymmetry": 0.0, "isotope": "59Co", "quadrupole_coupling_size_MHz": 10.4, "highest_NQR_line_MHz": 2.24}, "Ir": {"Vzz_1e21_V_per_m2": 9.69, "asymmetry": 0.0, "Vzz_axis": "along c", "isotope": "191Ir", "quadrupole_coupling_size_MHz": 191, "highest_NQR_line_MHz": 95.6}}}, "ground_state": {"method": "r²SCAN", "program": "dft", "energy_above_hull_meV_per_atom": 46, "magnetic_order": "antiferromagnetic"}, "notes_on_the_results": {"notes": ["At Ir, a coarser mesh of k-points changes the gradient by 7%.", "By Löwdin's projections in the DFT code, Ir's d orbitals hold 7.97 electrons, and dxy + dx²−y² − (dxz + dyz)/2 − dz² is −0.17, with z along the axis of Vzz. These counts move charge from anions to cations, so they compare only between sites with like neighbours, and to about 0.03 electron. A positive imbalance makes Vzz more positive, but uneven p orbitals, which aren't counted, often outweigh it.", "The gradient at Ir is less sure than the known error says.", "At Co, a coarser mesh of k-points may change the gradient by up to a quarter, or by 0.04 × 10²¹ V/m² where it is small.", "The gradients are those of the magnetic state, whose order, uneven filling of the orbitals or slight distortion can give a site a gradient or an asymmetry that the structure's symmetry forbids. Where it makes a site's atoms differ, the largest is given. Vzz runs from +0.29 to +9.69 at Ir. An NQR line leaves out the hyperfine field of that order, which would split it.", "The remaining notes are on the crystal's structure and ground state.", "Another structure of this formula, one from the Materials Project in space group P-6m2, lies 35 meV per atom below the crystal.", "In its magnetic order, a distortion shifts atoms by up to 0.01 Å, which is averaged out in the structure that is given."]}, "run_times": {"this_property": ["r²SCAN single point with electric field gradients (8 atoms, 4,096 k-points, spin-polarised): 56 s on 16 vCPUs (Intel Xeon).", "r²SCAN single point with electric field gradients on a coarser k-mesh as a check (8 atoms, 1,728 k-points, spin-polarised): 2.5 min on 4 vCPUs (Intel Xeon).", "r²SCAN single point (8 atoms, 2,700 k-points, spin-polarised): 74 s on 16 vCPUs (AMD EPYC).", "Together these used 45 vCPU-minutes."]}}